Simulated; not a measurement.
{"formula": "C10H12S3", "space_group": "C2/m", "property": "band gap under pressure", "method": {"name": "r²SCAN+rVV10, from cells of slightly less and more volume with the shape and atoms relaxed, at 0 K", "program": "dft", "known_error": "In our tests of r²SCAN on nine mostly stiff crystals without moments, the gap's dE/d ln V was on average 1.0 eV from the measured one and its dE/dP 7 meV per GPa, though a soft crystal's error per GPa can be many times that."}, "notes": ["Its molecules, chains or layers are only weakly bound to one another, so the modulus, and any slope per GPa, is rough.", "The remaining notes are on the crystal's structure and ground state.", "In a crystal of molecules, the gap in r²SCAN+rVV10 was typically 35 to 45% narrower than by G₀W₀ in our tests."], "caution": "Some of these results are doubtful; see the notes after them.", "structure": {"cell": {"a": 14.017, "b": 11.135, "c": 7.898, "beta": 125.35}, "sites": [["C", "4i", 0.1384, 0, 0.2652], ["C", "4i", 0.3329, 0, 0.2435], ["C", "8j", 0.1299, 0.2171, 0.2508], ["C", "8j", 0.156, 0.3371, 0.2017], ["C", "8j", 0.1741, 0.1112, 0.2314], ["C", "8j", 0.2434, 0.3881, 0.8325], ["H", "4i", 0.3895, 0, 0.19], ["H", "4i", 0.3903, 0, 0.4136], ["H", "8j", 0.1076, 0.4072, 0.2174], ["H", "8j", 0.1318, 0.3378, 0.0428], ["H", "8j", 0.1889, 0.3075, 0.7715], ["H", "8j", 0.2057, 0.1172, -0.0025], ["H", "8j", 0.2494, 0.3579, 0.3059], ["S", "4i", 0.0428, 0, 0.3405], ["S", "8j", 0.0402, 0.21, 0.3294]], "relaxed_in": "r²SCAN+rVV10", "starting_structure": "a measured one from the Crystallography Open Database"}, "values": {"gap_slope_with_pressure_meV_per_GPa": -39.2, "gap_slope_with_log_volume_eV": 0.44, "least_direct_gap_slope_with_log_volume_eV": 0.53, "hydrostatic_bulk_modulus_GPa": 11.3}, "ground_state": {"method": "r²SCAN+rVV10", "program": "dft", "energy_above_hull_meV_per_atom": 96, "band_gap_eV": 2.17, "magnetic_order": "none"}, "notes_on_the_results": {"notes": ["With 2% less and more volume (steps of 0.02 in ln V), and the shape and atoms relaxed, the pressure changes by +0.25 and −0.21 GPa, which is a bulk modulus of 11.3 GPa. Each 1% of volume changes a by 0.29%, b by 0.20% and c by 0.41%, and the angles too.", "The r²SCAN+rVV10 gap changes by −8 meV when squeezed and by +10 meV when stretched, so dE/d ln V is 0.44 eV and dE/dP is −39.2 meV per GPa.", "The least direct gap changes by −10 meV when squeezed and by +11 meV when stretched, so its dE/d ln V is 0.53 eV and its dE/dP is −47.1 meV per GPa.", "Its elastic constants didn't settle whether the structure is mechanically stable, and these results are for it with its symmetry kept.", "A slope of under 1 eV in the volume is within the method's error, so even its sign is unsure.", "The remaining notes are on the crystal's structure and ground state.", "Its volume ends 6% smaller than in the measured structure from which it began. The calculation leaves out thermal and zero-point expansion."]}, "run_times": {"this_property": ["r²SCAN+rVV10 relaxation in a fixed cell, 9 runs (50 atoms, 105 k-points): from 24 s (1 step) to 82 s (7 steps) on 16 vCPUs (Intel Xeon), summing to 7.6 min.", "r²SCAN+rVV10 single point with band energies, 3 runs (50 atoms, 24 k-points, bands at 53 k-points): 18 to 23 s each on 16 vCPUs (Intel Xeon), summing to 63 s.", "Together these used 2.3 vCPU-hours."]}}